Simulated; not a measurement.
{"formula": "K2Cu3PdF12", "space_group": "C2", "property": "magnetic ground state among collinear orders", "method": {"name": "r²SCAN+U (U = 3 eV on Cu)", "program": "dft", "known_error": "It can choose the wrong order, or give one to a crystal that really has none, and on three antiferromagnets of divalent Cu in our tests, r²SCAN with a U made the strongest coupling 1.3 to 1.9 times the measured one. Its competing phases and elements may have used any of our builds. Put on one zero, their energies agreed within 0.13 meV per atom in nine of ten, but about one magnetic run in fifty ended in another state."}, "notes": ["The moments are spins alone, and a site's is that within a sphere whose radius is about 0.4 of its atom's shortest bond.", "A label such as Cu1 counts that element's sites, in the structure's order.", "In our tests on five chlorides and bromides, the gap in r²SCAN with a U was up to 1.5 eV too narrow. We have tested no fluoride, whose gap may be several eV too narrow.", "Where Cu is beyond divalent, the gap and the moments can be false: r²SCAN with a U gave both to LaCuO₃, whose films are paramagnetic metals (Wang et al., arXiv:2504.07369, 2025)."], "caution": "Some of these results are doubtful; see the notes after them.", "values": {"magnetic_order": "antiferromagnetic", "kind_of_order_is_decided_in_this_method": true, "net_moment_μB_per_formula_unit": 0.0, "site_moments_μB": {"Cu1": [0.8, -0.8], "Cu2": [0.8, -0.8], "F5": [0.09, -0.09]}, "list_of_orders": [{"order": "spins opposed in 2/3 of the Cu–Cu pairs at 3.47 Å, 2/3 at 6.01 Å and 1/3 at 6.88 Å", "energy_meV_per_magnetic_atom": -15.0}, {"order": "spins opposed in 2/3 of the Cu–Cu pairs at 3.47 Å, 2/3 at 6.01 Å and 2/3 at 6.88 Å", "energy_meV_per_magnetic_atom": -15.0}, {"order": "the ground state's order (spins opposed in 2/3 of the Cu–Cu pairs at 3.47 Å, 1/3 at 6.01 Å and 1/3 at 6.88 Å)", "energy_meV_per_magnetic_atom": -14.8}, {"order": "spins opposed in 1/3 of the Cu–Cu pairs at 3.47 Å, 2/3 at 6.01 Å and 2/3 at 6.88 Å", "energy_meV_per_magnetic_atom": -7.6}, {"order": "parallel spins", "energy_meV_per_magnetic_atom": 0}]}, "structure": {"cell": {"a": 12.058, "b": 6.96, "c": 7.71, "beta": 121.23}, "sites": [["K", "4c", 0.0925, 0, 0.304], ["Cu", "2a", 0, 0.541, 0], ["Cu", "4c", 0.248, 0.2984, 0.001], ["Pd", "2b", 0, 0.5606, 0.5], ["F", "4c", 0.0804, 0.5655, 0.3407], ["F", "4c", 0.1162, 0.7626, 0.6605], ["F", "4c", 0.1197, 0.3633, 0.6657], ["F", "4c", 0.1213, 0.7441, 0.0606], ["F", "4c", 0.1243, 0.3422, 0.079], ["F", "4c", 0.1768, 0.0479, 0.9297]], "relaxed_in": "r²SCAN+U (U = 3 eV on Cu)", "starting_structure": "a calculated one from the Alexandria database"}, "ground_state": {"method": "r²SCAN+U", "program": "dft", "energy_above_hull_meV_per_atom": 38}, "notes_on_the_results": {"notes": ["By their coarse meshes of k-points, the list's energies can be several meV off.", "The crystal's relaxation began in space group R-3m with 18 atoms in the primitive cell, and didn't keep that symmetry.", "Spins are parallel out to 3.43 Å, and opposed in all of the Cu2–Cu2 pairs at 3.48 Å and in all of the Cu1–Cu2 pairs at 3.53 Å. The spins form (010) layers 1.8 Å apart, two up and two down.", "This is the lowest state found from seven collinear starts. The list's distances and energies, per Cu, are from rougher runs with fewer k-points, on the structure relaxed from parallel spins. With the two compared states relaxed and with the full k-points, this state lies 18.3 meV per Cu below parallel spins. The order that is lowest in the list has no final run to set against this one, so the pattern of the opposed spins is in doubt. The list leaves out further states, from 0.0 up.", "The electrons with a U may settle in several states, and this is the lowest that a search found in this cell."]}}